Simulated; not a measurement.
{"step": "CH2NC* → CH2* + CN*", "face": "MnP-type RhSi(011)", "about": "Part of a network of reactions for the thermal atomic layer deposition of RhSi on itself. The slab was cut from the crystal at rev-vdW-DF2's lattice (a = 5.570, b = 3.107, c = 6.393 Å), and is 7.0 Å thick, with its lowest 50% of atoms held and Si outermost. In rev-vdW-DF2 it had the lowest surface energy of 38 endings of 9 low-index faces that aren't polar, each in its smallest cell, at chemical potentials midway between those of the film's equilibria with its two neighbouring solids. In rev-vdW-DF2's tests of this slab with Cl, CO and an adatom, a finer k-mesh than the energies' moved an energy of adsorption by up to 0.02 eV (1.2%), and more held layers by 0.05 eV (3.8%), where the percentages are of those energies' mean size. The film is taken to be this form of the crystal, though it may grow in another, or be amorphous.", "method": "Plane-wave PAW DFT in our DFT code. rev-vdW-DF2 made the structures and vibrations, from starts that learned potentials proposed, and r²SCAN+rVV10, optB88-vdW and RPBE are single points on those structures. optB88-vdW is close kin to rev-vdW-DF2, so their agreement shows little, and RPBE has no dispersion, so it binds large fragments too weakly. A star marks what is adsorbed. Each fragment is alone in its cell on a clean face, where a film that grows is crowded and rough. Energies are electronic, with no zero-point energy unless they say so. The slab is Rh48Si48, with its lowest 48 atoms held, in a cell of 1.58 nm² by 22.5 Å, with a dipole correction. Its k-mesh is 2×2 shifted for structures and 2×2 shifted for energies, which are extrapolated from a Gaussian smearing of 0.2 eV. Each energy had a search for lower electronic states. rev-vdW-DF2's also tested for a magnet, and the other methods have spin only where it found one. Wavenumbers are with the slab held still, so by the reduced mass the stretch of a bond to one of its atoms is too low, by up to about half where that atom is much the lighter. Reactants and products are each at their lowest found, and apart, from runs that aren't among those timed here. Atoms count as bonded within 1.22 times the sum of their covalent radii plus 0.1 Å, and hollows of different stacking aren't told apart.", "search": "The learned potential PET-MAD began 18 scans and 40 guesses with the bonds half made, and refined the lowest, which it also tried at 24 other places. Another learned potential climbed from 32 copies of the lowest tops. DFT tried 3 of the lowest paths, and a lower one may exist. Moves between sites and conformers are taken to be faster than the step. One calculator jumped between all these structures, which is the likely cause of any warning on its trajectory's energy.", "known_errors": ["Against 15 barriers of small molecules on Ru, Rh, Ir and NiAl, derived from measurements (three are those of functionals that match molecular beams, one of them RPBE), the mean absolute error was 0.41 eV (46% of the mean size) in rev-vdW-DF2, 0.50 (55%) in r²SCAN+rVV10, 0.35 (39%) in optB88-vdW and 0.16 (18%) in RPBE. On average rev-vdW-DF2 put the 7 from the gas 0.56 eV (77%) too low, the 5 splittings on the surface 0.29 eV (31%) too low and the 3 recombinations 0.28 eV (22%) too high. In rev-vdW-DF2, 29 differences between them of over 0.2 eV (0.87 on average) were 58% off, and 86% had the right sign. So rev-vdW-DF2 missed our pass mark (0.2 eV and 25%, with differences under 50% off and 85% right in sign). RPBE met it. Trends between faces are barely tested. No measured case had a halogen, a precursor or a large ligand, or was on Mo or a silicide.", "A random 162 steps were searched again on PET-MAD alone, about three times as hard and from another seed. In rev-vdW-DF2 its top was over 0.1 eV lower (about 14% of a typical barrier) in 24, and that much higher in 11. Only 10 of the lower ones were converged saddles that lead to the products, and those were at most 0.5 eV lower.", "As a test of the program alone, VASP made r²SCAN+rVV10 single points on the same structures for 1099 steps of smaller fragments without spin. Its barriers differed from our DFT code's by a mean 0.004 eV (0.6% of their mean size), and by at most 0.03."], "outcome": "The top is a saddle that was converged on DFT's forces, with a negative curvature along its mode. DFT relaxations from its two sides gave the structures before and after it. Those could stop at 0.05 eV/Å, so either may be a shelf and no true minimum.", "top_above_the_reactants_eV": {"rev-vdW-DF2": 1.41, "r²SCAN+rVV10": 1.31, "optB88-vdW": 1.3, "RPBE": 1.31, "range": "0.11 eV, 8% of their mean size (0.11 eV without RPBE)"}, "reaction_energy_eV": {"rev-vdW-DF2": 0.2, "r²SCAN+rVV10": 0.07, "optB88-vdW": 0.09, "RPBE": -0.08, "range": "0.28 eV, 255% of their mean size (0.13 eV without RPBE)", "signs": "differ, but only by RPBE's"}, "rates": {"about": "By transition-state theory, at kT/h over the highest in free energy of the top and the two sides, with no tunnelling, diffusion or count of equivalent paths. Where two fragments meet, a constant is per site, and is to be multiplied by both coverages. The adsorbate's atoms vibrate harmonically on a rigid slab, with imaginary modes and those under 50 cm⁻¹ raised to that, which understates the entropy of what is loosely bound.", "°C": [200, 300, 400], "forward": {"rev-vdW-DF2_zero_point_change_to_the_top_eV": -0.12, "rev-vdW-DF2_prefactor_over_the_top_at_300_°C_per_s": "7.2e+13", "log10_rate_constant_per_s": {"rev-vdW-DF2": [-0.1, 2.5, 4.3], "r²SCAN+rVV10": [1.0, 3.3, 5.0], "optB88-vdW": [1.1, 3.4, 5.1], "RPBE": [1.0, 3.4, 5.0], "range": [1.2, 0.9, 0.8], "range_without_RPBE": [1.2, 0.9, 0.8]}}, "backward": {"rev-vdW-DF2_zero_point_change_to_the_top_eV": -0.05, "rev-vdW-DF2_prefactor_over_the_top_at_300_°C_per_s": "4.3e+12", "log10_rate_constant_per_s": {"rev-vdW-DF2": [0.2, 2.4, 4.0], "r²SCAN+rVV10": [-0.2, 2.1, 3.7], "optB88-vdW": [0.1, 2.3, 3.9], "RPBE": [-1.7, 0.9, 2.7], "range": [1.9, 1.5, 1.3], "range_without_RPBE": [0.4, 0.3, 0.3]}}}, "in_rev-vdW-DF2": {"apart": {"CH2NC*": "C to 2 Rh; C to 1 Si", "CH2*": "C to 1 Rh and 1 Si", "CN*": "C to 1 Si"}, "along_the_path": {"before": {"eV_against_the_top_on_the_structures_mesh": -1.38, "parting_N2–C3_Å": 1.46, "bonded": "C to 2 Rh; C to 1 Si"}, "top": {"eV_against_the_top_on_the_structures_mesh": 0.0, "parting_N2–C3_Å": 2.42, "bonded": "C to 2 Rh; C to 1 Si"}, "after": {"eV_against_the_top_on_the_structures_mesh": -0.36, "parting_N2–C3_Å": 4.41, "bonded": "C to 2 Rh; C to 1 Rh and 1 Si"}}, "at_the_top": {"bonds_to_the_slab_Å": {"C1–Rh(s)": [1.99, 2.42], "C3–Si(s)": [1.82]}, "own_bonds_Å": {"C1–N2": 1.18, "C3–H4": 1.09, "C3–H5": 1.09}, "bader_charge_e": -1.08, "bader_charges_e": {"C1": 0.66, "N2": -1.16, "C3": -0.73, "H4": 0.08, "H5": 0.07}, "work_function_eV": {"clean": 4.84, "with_it": 5.05}, "d_band_centre_of_the_bonded_atoms_when_clean_eV": -2.06, "moment_of_the_cell_μB": 0.4, "largest_move_of_a_slab_atom_Å": 0.26, "wavenumbers_cm-1": "195i 76 111 140 242 362 371 436 598 677 783 1333 1977 3030 3131", "structure_Å": "C1 0.00 0.00 1.10; N2 0.49 -0.17 2.17; C3 2.90 -0.15 2.05; H4 2.84 -1.10 2.59; H5 2.96 0.74 2.68; Rh(s) -0.81 0.59 -0.61; Rh(s) 1.18 -1.34 -0.53; Si(s) 3.23 -0.15 0.26"}}, "run_times": ["a search for a fragment's poses with the learned potential PET-MAD (101 atoms): 560 s on 16 vCPUs (AMD EPYC).", "a search for a step's saddles with the learned potential PET-MAD (101 atoms): 1,835 s on 16 vCPUs (Intel Xeon).", "rev-vdW-DF2 search for a saddle and its ends in our DFT code, with the learned potential PET-MAD choosing the steps, 2 runs (101 atoms): 494 to 778 s each on 16 vCPUs (AMD EPYC).", "rev-vdW-DF2 relaxation of a slab in our DFT code (96 atoms): 34 s on 16 vCPUs (AMD EPYC).", "rev-vdW-DF2 single point on a slab in our DFT code, with a search for lower electronic states, 3 runs (96 to 101 atoms): 20 to 383 s each on 16 vCPUs (AMD EPYC).", "r²SCAN+rVV10 single point on a slab in our DFT code, with a search for lower electronic states, 2 runs (96 to 101 atoms): 98 to 245 s each on 16 vCPUs (AMD EPYC).", "optB88-vdW single point on a slab in our DFT code, with a search for lower electronic states, 2 runs (96 to 101 atoms): 34 to 205 s each on 16 vCPUs (AMD EPYC).", "RPBE single point on a slab in our DFT code, with a search for lower electronic states, 2 runs (96 to 101 atoms): 19 to 554 s each on 16 vCPUs (AMD EPYC, Intel Xeon).", "searches for saddles and their ends with a learned potential, and not DFT (101 atoms): 7 s on one shared H100.", "rev-vdW-DF2 force constants of an adsorbate by finite differences in our DFT code (101 atoms): 709 s on 16 vCPUs (AMD EPYC)."]}